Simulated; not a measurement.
{"series": "Quadrupole couplings: perfect cells of amorphous InGaZnO₄ of low density (5.24 g/cm³)", "what_changes": "the cell, or the atom", "about": "These values are gathered from the members' own records, and the series may have further members that aren't given here. A pair of members is compared in the methods that have both. The methods disagree on it if two put it in opposite orders, each by more than any stated margin, and it's otherwise too close to tell if one is within that margin. Signs are counted likewise. A percentage is null where the mean size is within the margin. Agreement between methods doesn't show that they're right.", "quantities": [{"quantity": "the mean size of ¹¹⁵In's C_Q over a cell's atoms, in MHz", "methods_and_checks": ["Plane-wave PAW DFT in VASP 6.6.1, with the potentials In_d, Ga_d_GW, Zn, O and H, at 450 eV, in a periodic amorphous cell of about 72 metal atoms, made self-consistent at the one k-point (¼, ¼, ¼). Each run begins with a rough one in PBEsol, which in a charged cell gives a BRMIX warning, as it starts from neutral atoms. Every run is a single point at a structure that r²SCAN relaxed in our DFT code, in a cell that a learned potential had quenched. r²SCAN and LAK are meta-GGAs, and HSE06 is a screened hybrid. A quadrupole coupling, as NMR sees it, is C_Q = eQV_zz/h, where V_zz is the largest principal value in size of the electric field gradient at the nucleus, with the atoms at rest and no spin. η is that tensor's asymmetry, from 0 to 1, and near 1 the sign of C_Q means little. Q is 2.85783 for ²H, −25.58 for ¹⁷O, 772 for ¹¹⁵In, 107 for ⁷¹Ga and 122 for ⁶⁷Zn, in mb (Pyykkö, Mol. Phys. 116, 1328, 2018), the last good to 8%. The cores are frozen, so their polarisation is left out. Semicore r²SCAN frees the s and p shells under the metals' d shells, with their _sv_GW potentials at 520 eV. In, Ga and Zn count as bonded to O within 2.65, 2.35 and 2.5 Å, and to H within 2.45, 2.2 and 2.25, and H to O within 1.3. Against PySCF's r²SCAN with all electrons in 11 small molecules, the gradients at In, Ga and Zn were on average 10 to 12% too small with the usual potentials, and 2 to 4% with semicore ones, which free the next s and p shells. With either they were about 4% too small at O, and 3% too large at H. In four cells of amorphous InGaZnO₄, semicore potentials raised In's by 10%, Ga's by 9% and Zn's by 4%. No value here is corrected for that. In five defects' cells with the usual potentials, a cutoff of 600 eV or four k-points moved an element's in r²SCAN by under 1% on average. No larger cell was tried, and no second code has repeated a film. Against seven measured couplings of Zn, Ga and O in crystalline oxides and hydroxides, r²SCAN's median miss was 20%, which misses our bar of 15%, LAK's 20% and HSE06's 18%. r²SCAN's were 20 to 26% too small at three Ga, 43% at the one Zn, and up to 17% too large at three O. With semicore potentials, which we tried afterwards, its median miss was 18%. We found none at In or H, or in a film."], "members": [{"member": "cell 1", "r²SCAN": 226.0, "LAK": 223.0, "HSE06": 239.0, "semicore r²SCAN": 249.0}, {"member": "cell 2", "r²SCAN": 208.0, "LAK": 206.0, "HSE06": 221.0, "semicore r²SCAN": 227.0}, {"member": "cell 3", "r²SCAN": 226.0, "LAK": 223.0, "HSE06": 238.0, "semicore r²SCAN": 244.0}, {"member": "cell 4", "r²SCAN": 221.0, "LAK": 218.0, "HSE06": 234.0, "semicore r²SCAN": 240.0}, {"member": "cell 5", "r²SCAN": 218.0, "LAK": 216.0, "HSE06": 230.0, "semicore r²SCAN": 237.0}, {"member": "cell 6", "r²SCAN": 218.0, "LAK": 216.0, "HSE06": 230.0, "semicore r²SCAN": 236.0}, {"member": "cell 7", "r²SCAN": 206.0, "LAK": 204.0, "HSE06": 218.0, "semicore r²SCAN": 225.0}, {"member": "cell 8", "r²SCAN": 216.0, "LAK": 213.0, "HSE06": 228.0, "semicore r²SCAN": 236.0}], "agreement": {"margin": 2.0, "all methods": {"on_each_member's_sign": {"agree": 8, "disagree": 0}, "on_each_pair's_order": {"agree": 21, "disagree": 0, "too_close_to_tell": 7}}, "LAK against r²SCAN": {"on_each_member's_sign": {"agree": 8, "disagree": 0}, "on_each_pair's_order": {"agree": 21, "disagree": 0, "too_close_to_tell": 7}, "mean_difference": -2.5, "mean_absolute_difference_as_percent_of_the_mean_size": 1.2, "mean_absolute_difference_in_changes_between_members_as_percent_of_their_mean_size": 6.5}, "HSE06 against r²SCAN": {"on_each_member's_sign": {"agree": 8, "disagree": 0}, "on_each_pair's_order": {"agree": 23, "disagree": 0, "too_close_to_tell": 5}, "mean_difference": 12.4, "mean_absolute_difference_as_percent_of_the_mean_size": 5.7, "mean_absolute_difference_in_changes_between_members_as_percent_of_their_mean_size": 6.1}, "semicore r²SCAN against r²SCAN": {"on_each_member's_sign": {"agree": 8, "disagree": 0}, "on_each_pair's_order": {"agree": 23, "disagree": 0, "too_close_to_tell": 5}, "mean_difference": 19.4, "mean_absolute_difference_as_percent_of_the_mean_size": 8.9, "mean_absolute_difference_in_changes_between_members_as_percent_of_their_mean_size": 18.4}}}, {"quantity": "the mean size of ⁷¹Ga's C_Q over a cell's atoms, in MHz", "methods_and_checks": ["Plane-wave PAW DFT in VASP 6.6.1, with the potentials In_d, Ga_d_GW, Zn, O and H, at 450 eV, in a periodic amorphous cell of about 72 metal atoms, made self-consistent at the one k-point (¼, ¼, ¼). Each run begins with a rough one in PBEsol, which in a charged cell gives a BRMIX warning, as it starts from neutral atoms. Every run is a single point at a structure that r²SCAN relaxed in our DFT code, in a cell that a learned potential had quenched. r²SCAN and LAK are meta-GGAs, and HSE06 is a screened hybrid. A quadrupole coupling, as NMR sees it, is C_Q = eQV_zz/h, where V_zz is the largest principal value in size of the electric field gradient at the nucleus, with the atoms at rest and no spin. η is that tensor's asymmetry, from 0 to 1, and near 1 the sign of C_Q means little. Q is 2.85783 for ²H, −25.58 for ¹⁷O, 772 for ¹¹⁵In, 107 for ⁷¹Ga and 122 for ⁶⁷Zn, in mb (Pyykkö, Mol. Phys. 116, 1328, 2018), the last good to 8%. The cores are frozen, so their polarisation is left out. Semicore r²SCAN frees the s and p shells under the metals' d shells, with their _sv_GW potentials at 520 eV. In, Ga and Zn count as bonded to O within 2.65, 2.35 and 2.5 Å, and to H within 2.45, 2.2 and 2.25, and H to O within 1.3. Against PySCF's r²SCAN with all electrons in 11 small molecules, the gradients at In, Ga and Zn were on average 10 to 12% too small with the usual potentials, and 2 to 4% with semicore ones, which free the next s and p shells. With either they were about 4% too small at O, and 3% too large at H. In four cells of amorphous InGaZnO₄, semicore potentials raised In's by 10%, Ga's by 9% and Zn's by 4%. No value here is corrected for that. In five defects' cells with the usual potentials, a cutoff of 600 eV or four k-points moved an element's in r²SCAN by under 1% on average. No larger cell was tried, and no second code has repeated a film. Against seven measured couplings of Zn, Ga and O in crystalline oxides and hydroxides, r²SCAN's median miss was 20%, which misses our bar of 15%, LAK's 20% and HSE06's 18%. r²SCAN's were 20 to 26% too small at three Ga, 43% at the one Zn, and up to 17% too large at three O. With semicore potentials, which we tried afterwards, its median miss was 18%. We found none at In or H, or in a film."], "members": [{"member": "cell 1", "r²SCAN": 16.2, "LAK": 16.2, "HSE06": 16.8, "semicore r²SCAN": 17.5}, {"member": "cell 2", "r²SCAN": 16.5, "LAK": 16.6, "HSE06": 17.2, "semicore r²SCAN": 18.0}, {"member": "cell 3", "r²SCAN": 16.7, "LAK": 16.8, "HSE06": 17.4, "semicore r²SCAN": 18.1}, {"member": "cell 4", "r²SCAN": 15.8, "LAK": 15.9, "HSE06": 16.4, "semicore r²SCAN": 17.3}, {"member": "cell 5", "r²SCAN": 14.8, "LAK": 14.8, "HSE06": 15.4, "semicore r²SCAN": 16.1}, {"member": "cell 6", "r²SCAN": 15.7, "LAK": 15.7, "HSE06": 16.4, "semicore r²SCAN": 17.0}, {"member": "cell 7", "r²SCAN": 17.5, "LAK": 17.5, "HSE06": 18.2, "semicore r²SCAN": 19.1}, {"member": "cell 8", "r²SCAN": 13.9, "LAK": 13.9, "HSE06": 14.5, "semicore r²SCAN": 15.1}], "agreement": {"margin": 0.2, "all methods": {"on_each_member's_sign": {"agree": 8, "disagree": 0}, "on_each_pair's_order": {"agree": 25, "disagree": 0, "too_close_to_tell": 3}}, "LAK against r²SCAN": {"on_each_member's_sign": {"agree": 8, "disagree": 0}, "on_each_pair's_order": {"agree": 26, "disagree": 0, "too_close_to_tell": 2}, "mean_difference": 0.0375, "mean_absolute_difference_as_percent_of_the_mean_size": 0.2, "mean_absolute_difference_in_changes_between_members_as_percent_of_their_mean_size": 4.0}, "HSE06 against r²SCAN": {"on_each_member's_sign": {"agree": 8, "disagree": 0}, "on_each_pair's_order": {"agree": 26, "disagree": 0, "too_close_to_tell": 2}, "mean_difference": 0.65, "mean_absolute_difference_as_percent_of_the_mean_size": 4.1, "mean_absolute_difference_in_changes_between_members_as_percent_of_their_mean_size": 4.3}, "semicore r²SCAN against r²SCAN": {"on_each_member's_sign": {"agree": 8, "disagree": 0}, "on_each_pair's_order": {"agree": 25, "disagree": 0, "too_close_to_tell": 3}, "mean_difference": 1.39, "mean_absolute_difference_as_percent_of_the_mean_size": 8.7, "mean_absolute_difference_in_changes_between_members_as_percent_of_their_mean_size": 12.0}}}, {"quantity": "the mean size of ⁶⁷Zn's C_Q over a cell's atoms, in MHz", "methods_and_checks": ["Plane-wave PAW DFT in VASP 6.6.1, with the potentials In_d, Ga_d_GW, Zn, O and H, at 450 eV, in a periodic amorphous cell of about 72 metal atoms, made self-consistent at the one k-point (¼, ¼, ¼). Each run begins with a rough one in PBEsol, which in a charged cell gives a BRMIX warning, as it starts from neutral atoms. Every run is a single point at a structure that r²SCAN relaxed in our DFT code, in a cell that a learned potential had quenched. r²SCAN and LAK are meta-GGAs, and HSE06 is a screened hybrid. A quadrupole coupling, as NMR sees it, is C_Q = eQV_zz/h, where V_zz is the largest principal value in size of the electric field gradient at the nucleus, with the atoms at rest and no spin. η is that tensor's asymmetry, from 0 to 1, and near 1 the sign of C_Q means little. Q is 2.85783 for ²H, −25.58 for ¹⁷O, 772 for ¹¹⁵In, 107 for ⁷¹Ga and 122 for ⁶⁷Zn, in mb (Pyykkö, Mol. Phys. 116, 1328, 2018), the last good to 8%. The cores are frozen, so their polarisation is left out. Semicore r²SCAN frees the s and p shells under the metals' d shells, with their _sv_GW potentials at 520 eV. In, Ga and Zn count as bonded to O within 2.65, 2.35 and 2.5 Å, and to H within 2.45, 2.2 and 2.25, and H to O within 1.3. Against PySCF's r²SCAN with all electrons in 11 small molecules, the gradients at In, Ga and Zn were on average 10 to 12% too small with the usual potentials, and 2 to 4% with semicore ones, which free the next s and p shells. With either they were about 4% too small at O, and 3% too large at H. In four cells of amorphous InGaZnO₄, semicore potentials raised In's by 10%, Ga's by 9% and Zn's by 4%. No value here is corrected for that. In five defects' cells with the usual potentials, a cutoff of 600 eV or four k-points moved an element's in r²SCAN by under 1% on average. No larger cell was tried, and no second code has repeated a film. Against seven measured couplings of Zn, Ga and O in crystalline oxides and hydroxides, r²SCAN's median miss was 20%, which misses our bar of 15%, LAK's 20% and HSE06's 18%. r²SCAN's were 20 to 26% too small at three Ga, 43% at the one Zn, and up to 17% too large at three O. With semicore potentials, which we tried afterwards, its median miss was 18%. We found none at In or H, or in a film."], "members": [{"member": "cell 1", "r²SCAN": 26.2, "LAK": 26.6, "HSE06": 26.8, "semicore r²SCAN": 27.0}, {"member": "cell 2", "r²SCAN": 24.8, "LAK": 25.2, "HSE06": 25.5, "semicore r²SCAN": 25.5}, {"member": "cell 3", "r²SCAN": 29.5, "LAK": 30.0, "HSE06": 30.2, "semicore r²SCAN": 30.5}, {"member": "cell 4", "r²SCAN": 24.7, "LAK": 25.1, "HSE06": 25.3, "semicore r²SCAN": 25.4}, {"member": "cell 5", "r²SCAN": 23.0, "LAK": 23.3, "HSE06": 23.5, "semicore r²SCAN": 23.8}, {"member": "cell 6", "r²SCAN": 27.6, "LAK": 28.0, "HSE06": 28.3, "semicore r²SCAN": 28.7}, {"member": "cell 7", "r²SCAN": 23.2, "LAK": 23.5, "HSE06": 23.8, "semicore r²SCAN": 24.1}, {"member": "cell 8", "r²SCAN": 26.1, "LAK": 26.6, "HSE06": 26.7, "semicore r²SCAN": 27.1}], "agreement": {"margin": 0.2, "all methods": {"on_each_member's_sign": {"agree": 8, "disagree": 0}, "on_each_pair's_order": {"agree": 25, "disagree": 0, "too_close_to_tell": 3}}, "LAK against r²SCAN": {"on_each_member's_sign": {"agree": 8, "disagree": 0}, "on_each_pair's_order": {"agree": 25, "disagree": 0, "too_close_to_tell": 3}, "mean_difference": 0.4, "mean_absolute_difference_as_percent_of_the_mean_size": 1.6, "mean_absolute_difference_in_changes_between_members_as_percent_of_their_mean_size": 3.3}, "HSE06 against r²SCAN": {"on_each_member's_sign": {"agree": 8, "disagree": 0}, "on_each_pair's_order": {"agree": 25, "disagree": 0, "too_close_to_tell": 3}, "mean_difference": 0.625, "mean_absolute_difference_as_percent_of_the_mean_size": 2.4, "mean_absolute_difference_in_changes_between_members_as_percent_of_their_mean_size": 3.0}, "semicore r²SCAN against r²SCAN": {"on_each_member's_sign": {"agree": 8, "disagree": 0}, "on_each_pair's_order": {"agree": 25, "disagree": 0, "too_close_to_tell": 3}, "mean_difference": 0.875, "mean_absolute_difference_as_percent_of_the_mean_size": 3.4, "mean_absolute_difference_in_changes_between_members_as_percent_of_their_mean_size": 6.8}}}, {"quantity": "the mean size of ¹⁷O's C_Q over a cell's atoms, in MHz", "methods_and_checks": ["Plane-wave PAW DFT in VASP 6.6.1, with the potentials In_d, Ga_d_GW, Zn, O and H, at 450 eV, in a periodic amorphous cell of about 72 metal atoms, made self-consistent at the one k-point (¼, ¼, ¼). Each run begins with a rough one in PBEsol, which in a charged cell gives a BRMIX warning, as it starts from neutral atoms. Every run is a single point at a structure that r²SCAN relaxed in our DFT code, in a cell that a learned potential had quenched. r²SCAN and LAK are meta-GGAs, and HSE06 is a screened hybrid. A quadrupole coupling, as NMR sees it, is C_Q = eQV_zz/h, where V_zz is the largest principal value in size of the electric field gradient at the nucleus, with the atoms at rest and no spin. η is that tensor's asymmetry, from 0 to 1, and near 1 the sign of C_Q means little. Q is 2.85783 for ²H, −25.58 for ¹⁷O, 772 for ¹¹⁵In, 107 for ⁷¹Ga and 122 for ⁶⁷Zn, in mb (Pyykkö, Mol. Phys. 116, 1328, 2018), the last good to 8%. The cores are frozen, so their polarisation is left out. Semicore r²SCAN frees the s and p shells under the metals' d shells, with their _sv_GW potentials at 520 eV. In, Ga and Zn count as bonded to O within 2.65, 2.35 and 2.5 Å, and to H within 2.45, 2.2 and 2.25, and H to O within 1.3. Against PySCF's r²SCAN with all electrons in 11 small molecules, the gradients at In, Ga and Zn were on average 10 to 12% too small with the usual potentials, and 2 to 4% with semicore ones, which free the next s and p shells. With either they were about 4% too small at O, and 3% too large at H. In four cells of amorphous InGaZnO₄, semicore potentials raised In's by 10%, Ga's by 9% and Zn's by 4%. No value here is corrected for that. In five defects' cells with the usual potentials, a cutoff of 600 eV or four k-points moved an element's in r²SCAN by under 1% on average. No larger cell was tried, and no second code has repeated a film. Against seven measured couplings of Zn, Ga and O in crystalline oxides and hydroxides, r²SCAN's median miss was 20%, which misses our bar of 15%, LAK's 20% and HSE06's 18%. r²SCAN's were 20 to 26% too small at three Ga, 43% at the one Zn, and up to 17% too large at three O. With semicore potentials, which we tried afterwards, its median miss was 18%. We found none at In or H, or in a film."], "members": [{"member": "cell 1", "r²SCAN": 4.16, "LAK": 3.83, "HSE06": 4.34, "semicore r²SCAN": 4.16}, {"member": "cell 2", "r²SCAN": 3.85, "LAK": 3.59, "HSE06": 4.02, "semicore r²SCAN": 3.86}, {"member": "cell 3", "r²SCAN": 4.03, "LAK": 3.72, "HSE06": 4.2, "semicore r²SCAN": 4.03}, {"member": "cell 4", "r²SCAN": 4.26, "LAK": 3.92, "HSE06": 4.45, "semicore r²SCAN": 4.26}, {"member": "cell 5", "r²SCAN": 4.03, "LAK": 3.75, "HSE06": 4.2, "semicore r²SCAN": 4.03}, {"member": "cell 6", "r²SCAN": 3.96, "LAK": 3.66, "HSE06": 4.13, "semicore r²SCAN": 3.96}, {"member": "cell 7", "r²SCAN": 4.2, "LAK": 3.87, "HSE06": 4.38, "semicore r²SCAN": 4.2}, {"member": "cell 8", "r²SCAN": 4.1, "LAK": 3.8, "HSE06": 4.27, "semicore r²SCAN": 4.1}], "agreement": {"margin": 0.02, "all methods": {"on_each_member's_sign": {"agree": 8, "disagree": 0}, "on_each_pair's_order": {"agree": 27, "disagree": 0, "too_close_to_tell": 1}}, "LAK against r²SCAN": {"on_each_member's_sign": {"agree": 8, "disagree": 0}, "on_each_pair's_order": {"agree": 27, "disagree": 0, "too_close_to_tell": 1}, "mean_difference": -0.306, "mean_absolute_difference_as_percent_of_the_mean_size": 7.5, "mean_absolute_difference_in_changes_between_members_as_percent_of_their_mean_size": 20.1}, "HSE06 against r²SCAN": {"on_each_member's_sign": {"agree": 8, "disagree": 0}, "on_each_pair's_order": {"agree": 27, "disagree": 0, "too_close_to_tell": 1}, "mean_difference": 0.175, "mean_absolute_difference_as_percent_of_the_mean_size": 4.3, "mean_absolute_difference_in_changes_between_members_as_percent_of_their_mean_size": 4.9}, "semicore r²SCAN against r²SCAN": {"on_each_member's_sign": {"agree": 8, "disagree": 0}, "on_each_pair's_order": {"agree": 27, "disagree": 0, "too_close_to_tell": 1}, "mean_difference": 0.00125, "mean_absolute_difference_as_percent_of_the_mean_size": 0.0, "mean_absolute_difference_in_changes_between_members_as_percent_of_their_mean_size": 1.5}}}]}